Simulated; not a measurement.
{"formula": "Mg2Pd5Te", "space_group": "Pbam", "property": "relaxed structure and formation energy", "method": {"name": "r²SCAN", "program": "dft", "known_error": "On alloys and other crystals with few anions or none in our tests, it missed measured formation enthalpies by 0.05 eV per atom and volumes by 1.5% on average. Its competing phases and elements may have used any of our builds. Put on one zero, their energies agreed within 0.13 meV per atom in nine of ten, but about one magnetic run in fifty ended in another state."}, "notes": ["A learned potential took the relaxation's first steps, and DFT finished it. No distortion of lower symmetry was looked for, except any that an order of spins or orbitals brings, so the crystal may be unstable against one.", "The values with spin–orbit coupling rest on a further run, with no atom moved. All the others leave it out.", "The hull is built from a list of measured and predicted phases of these elements, in the same method. Most of those were relaxed by a learned potential and then loosely by DFT, which in a few left the potential's cell as it was.", "In our tests the cohesive energies of 22 transition metals missed by 0.4 eV per atom on average, and a compound carries its elements' errors in proportion.", "The states at the Fermi level are averaged over about 0.1 eV.", "A label such as Pd1 counts that element's sites, in the structure's order.", "The formation energy is relative to hcp Mg, fcc Pd (ferromagnetic in r²SCAN, unlike the real metal; the moments lower that metal by about 10 meV per Pd atom) and trigonal Te.", "Our list of phases has no other structure of this formula, so none was compared."], "structure": {"cell": {"a": 5.631, "b": 11.002, "c": 4.186}, "sites": [["Mg", "4g", 0.1789, 0.1435, 0], ["Pd", "2b", 0, 0, 0.5], ["Pd", "4g", 0.208, 0.386, 0], ["Pd", "4h", 0.0625, 0.746, 0.5], ["Te", "2d", 0, 0.5, 0.5]], "relaxed_in": "r²SCAN", "before_relaxation": {"source": "a calculated one from the Alexandria database", "space_group": "Pbam", "cell": {"a": 5.664, "b": 11.185, "c": 4.2}, "sites": [["Mg", "4g", 0.1786, 0.1432, 0], ["Pd", "2b", 0, 0, 0.5], ["Pd", "4g", 0.2058, 0.3851, 0], ["Pd", "4h", 0.0637, 0.7458, 0.5], ["Te", "2d", 0, 0.5, 0.5]]}}, "values": {"formation_energy_eV_per_atom": -0.555, "energy_above_hull_meV_per_atom": 16, "cohesive_energy_eV_per_atom": 3.83, "band_gap_eV": 0.0, "states_at_fermi_level_per_eV_per_atom": 0.44, "unenhanced_sommerfeld_coefficient_mJ_per_K2_per_mol_of_atoms": 1.03, "density_g_per_cm3": 9.07, "volume_Å3_per_atom": 16.21, "magnetic_order": "none", "formation_energy_with_spin_orbit_eV_per_atom": -0.546, "band_gap_with_spin_orbit_eV": 0.0, "states_at_fermi_level_with_spin_orbit_per_eV_per_atom": 0.44, "dimensions_of_bonding": 3, "is_polar": false, "nearest_neighbours_Å": {"Mg–Pd": 2.67, "Pd–Te": 2.71}, "neighbours": {"Mg": "10 Pd at 2.67 to 3.00 Å and 2 Te at 3.18 Å", "Pd1": "4 Mg at 2.81 Å, 2 Te at 2.82 Å and 6 Pd (2 at 2.82 and 4 at 2.94 Å)", "Pd2": "4 Mg (2 at 2.67, 1 at 2.90 and 1 at 3.00 Å), 2 Te at 2.71 Å and 6 Pd (2 at 2.90, 2 at 2.94 and 2 at 2.97 Å)", "Pd3": "1 Te at 2.73 Å, 4 Mg (2 at 2.78 and 2 at 2.79 Å) and 7 Pd (3 at 2.82, 2 at 2.90 and 2 at 2.97 Å)", "Te": "8 Pd (4 at 2.71, 2 at 2.73 and 2 at 2.82 Å) and 4 Mg at 3.18 Å"}, "shortest_distances_of_other_pairs_Å": {"Mg–Mg": 3.66}, "lowest_mixture_of_other_formulas": [{"formula": "MgPd5Te", "space_group": "P4/mmm", "share_of_atoms": 0.525, "formation_energy_eV_per_atom": -0.465, "structure_is_from": "OQMD"}, {"formula": "MgPd2", "space_group": "Pnma", "share_of_atoms": 0.375, "formation_energy_eV_per_atom": -0.587, "structure_is_from": "the Materials Project"}, {"formula": "MgTe", "space_group": "P6_3mc", "share_of_atoms": 0.1, "formation_energy_eV_per_atom": -1.061, "structure_is_from": "the Materials Project"}], "energy_above_that_mixture_meV_per_atom": 16}, "notes_on_the_results": {"notes": ["The relaxed crystal is itself among the listed phases, one from Alexandria.", "No lower state came from starting with parallel spins."]}, "run_times": {"relaxation_and_ground_state": ["The learned potential PET-MAD, first guess at the structure, which DFT may not use (16 atoms): 13 s on 4 vCPUs (AMD EPYC).", "r²SCAN single point, 3 runs (16 atoms): from 11 s (140 k-points, light settings) to 27 s (140 k-points, spin-polarised, light settings) on 4 vCPUs (Intel Xeon 6975P-C), summing to 56 s.", "r²SCAN single point, 2 runs (16 atoms): 6 s (140 k-points, spin-polarised, light settings) and 17 s (378 k-points) on 16 vCPUs (AMD EPYC).", "r²SCAN relaxation, 2 runs (16 atoms, 5 steps): 41 s (168 k-points) and 4.2 min (378 k-points) on 4 vCPUs (AMD EPYC).", "r²SCAN single point with band energies (16 atoms, 180 k-points, bands at 177 k-points): 42 s on 4 vCPUs (Intel Xeon 6975P-C).", "r²SCAN single point with density of states (16 atoms, 105 k-points, 840-point k-mesh for the density of states): 62 s on 4 vCPUs (Intel Xeon Platinum 8375C).", "r²SCAN+SOC single point with density of states (16 atoms, 105 k-points, 840-point k-mesh for the density of states): 89 s on 16 vCPUs (AMD EPYC).", "Together these used 61 vCPU-minutes."]}}